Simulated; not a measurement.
{"formula": "Ca2GaVO6", "space_group": "P2_1/c", "property": "elastic stiffness", "method": {"name": "r²SCAN, from the stresses under strains of about 1% with the atoms relaxed, at 0 K", "program": "dft", "known_error": "In our tests of r²SCAN on semiconductors and insulators without moments, the bulk modulus was typically 6% from the measured one (167 crystals), and the shear modulus 4%, mostly too high (57)."}, "notes": ["The constants are the independent ones, in Voigt's notation, with x along a and y in the plane of a and b.", "The first three moduli are a polycrystal's, as Hill's means of Reuss's and Voigt's bounds, and they give the sound speeds and the Debye temperature. The hydrostatic bulk modulus is a single crystal's, in the limit of zero pressure. The minimum conductivity is Cahill's estimate of what vibrations alone would carry in the same solid fully disordered, at high temperature, and isn't the crystal's.", "An elastically stable crystal can still have unstable vibrations.", "The remaining notes are on the crystal's structure and ground state.", "In our tests on thirteen oxides of pentavalent V, the gap in r²SCAN was from 13% narrower than the measured one to 30% wider, and more often wider."], "structure": {"cell": {"a": 5.296, "b": 5.364, "c": 9.187, "beta": 125.14}, "sites": [["Ca", "4e", 0.2575, 0.0406, 0.7494], ["Ga", "2a", 0, 0, 0], ["V", "2d", 0.5, 0, 0.5], ["O", "4e", 0.1854, 0.0148, 0.2564], ["O", "4e", 0.2547, 0.7058, 0.0365], ["O", "4e", 0.3333, 0.2181, 0.0378]], "relaxed_in": "r²SCAN", "starting_structure": "a calculated one from the Alexandria database"}, "values": {"bulk_modulus_GPa": 190, "shear_modulus_GPa": 101, "young_modulus_GPa": 258, "poisson_ratio": 0.27, "elastically_stable": true, "elastic_constants_GPa": {"C11": 315, "C12": 126, "C13": 132, "C22": 307, "C23": 128, "C33": 317, "C44": 125, "C55": 113, "C66": 88.9, "C15": -1.4, "C25": 1.6, "C35": -3.1, "C46": -0.4}, "density_g_per_cm3": 4.62, "hydrostatic_bulk_modulus_GPa": 190, "bulk_modulus_bounds_GPa": [190, 190], "shear_modulus_bounds_GPa": [100, 102], "universal_anisotropy_index": 0.09, "bulk_over_shear_modulus": 1.88, "young_moduli_along_x_y_z_GPa": [239, 235, 240], "linear_compressibilities_along_x_y_z_per_TPa": [1.73, 1.85, 1.69], "longitudinal_sound_speed_km_per_s": 8.39, "transverse_sound_speed_km_per_s": 4.68, "mean_sound_speed_km_per_s": 5.21, "debye_temperature_K": 705, "minimum_lattice_thermal_conductivity_W_per_m_K": 2.0}, "ground_state": {"method": "r²SCAN", "program": "dft", "energy_above_hull_meV_per_atom": 65, "magnetic_order": "none"}, "run_times": {"this_property": ["r²SCAN relaxation in a fixed cell for the elastic constants, 9 runs (20 atoms, 96 k-points): from 11 s to 26 s (both of those: 4 steps) on 16 vCPUs (AMD EPYC), summing to 2.4 min."]}}